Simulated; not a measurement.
{"formula": "CaSnGe", "space_group": "Cmcm", "property": "plasma frequency and Fermi velocity", "method": {"name": "r²SCAN", "program": "The DFT code and BoltzTraP2 26.3.1", "known_error": "In our tests on 28 metals, its plasma frequencies missed the measured ones by 13% in the median and were mostly too high, most of all in the magnets Fe and FeSn, at 1.7 and 2.6 times the measured."}, "notes": ["BoltzTraP2 interpolated the bands from 572 irreducible k-points. The sums over the Fermi surface are at 300 K, without spin–orbit coupling. The plasma frequency is Drude's, unscreened. All electrons are taken to have one mean free path λ, which isn't calculated. Correlations that make electrons heavier are left out."], "structure": {"cell": {"a": 4.294, "b": 17.652, "c": 4.037}, "sites": [["Ca", "4c", 0, 0.0935, 0.25], ["Sn", "4c", 0, 0.2834, 0.25], ["Ge", "4c", 0, 0.455, 0.25]], "relaxed_in": "r²SCAN", "starting_structure": "a calculated one from the Alexandria database"}, "values": {"plasma_frequency_eV": 5.29, "rms_fermi_velocity_1e5_m_per_s": 8.24, "resistivity_times_mean_free_path_1e-16_ohm_m2": 15.4, "lowest_plasma_frequency_eV": 3.9, "highest_plasma_frequency_eV": 6.46, "resistivity_times_mean_free_path_along_best_axis_1e-16_ohm_m2": 10.7, "resistivity_times_mean_free_path_along_worst_axis_1e-16_ohm_m2": 27.9}, "ground_state": {"method": "r²SCAN", "program": "dft", "energy_above_hull_meV_per_atom": 104, "magnetic_order": "none"}, "notes_on_the_results": {"notes": ["The plasma frequency is 6.46 eV along c, 5.19 along a and 3.90 along b, with a root mean square of 5.29. On their own k-mesh, these sums have 0.40 states per eV and atom at the Fermi level.", "The resistivity times λ is 10.7 × 10⁻¹⁶ Ω m² along c, 15.3 along a and 27.9 along b, with a harmonic mean of 15.4."]}, "run_times": {"this_property": ["r²SCAN single point with band energies (6 atoms, 270 k-points, bands at 102 k-points): 15 s on 4 vCPUs (Intel Xeon).", "r²SCAN single point with band energies, 4 runs (6 atoms, 270 k-points): from 5 s (bands at 320 k-points) to 19 s (bands at 238 k-points) on 16 vCPUs, summing to 50 s.", "BoltzTraP2, band interpolation and Boltzmann transport, 3 runs (6 atoms, 5 bands): from 7 s (102 irreducible k-points) to 10 s (238 irreducible k-points) on 4 vCPUs (Intel Xeon), summing to 26 s.", "Together these used 16 vCPU-minutes."]}}